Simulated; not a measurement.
{"subject": "cubic BN with C on 1.56% of the N sites (1.3×10²¹ cm⁻³)", "series": ["Dopants on 1.56% of the N sites of cubic BN (1.3×10²¹ cm⁻³)", "C on N in cubic BN"], "host": {"name": "cubic BN", "space_group": "F-43m", "conventional_vectors_ang": {"a": [3.61, 0.0, 0.0], "b": [0.0, 3.61, 0.0], "c": [0.0, 0.0, 3.61]}, "about": "Its lattice was relaxed beforehand in our DFT code, with r²SCAN.", "conduction_edge_at": "X", "valence_edge_at": "Γ"}, "cell": {"about": "One neutral dopant in a periodic cell with the undoped lattice, so the dopants form an ordered array, all of them substitutional, with no pairs, clusters or compensating defects. It doesn't show whether so much can be dissolved, or how much of it would be active in a real sample. In particular, one neutral dopant can't form a negative DX centre by taking another's electron.", "formula": "B64N63C", "nearest_dopants_apart_ang": 10.2, "vectors_ang": [[0.0, 7.219, 7.219], [7.219, 0.0, 7.219], [7.219, 7.219, 0.0]]}, "structure": {"method": "r²SCAN in VASP 6.6.1 (our patched build), on a k-mesh of 3×3×3, through Γ, with our own optimiser. PBEsol first relaxed 6 starts with no symmetry in a cell of 64 atoms: the dopant on its site, with its neighbours moved out or in, with a bond broken in either of two ways, and shaken. r²SCAN then relaxed the lowest few there, each with the symmetry that it nearly had, and the best once more with no symmetry and a bond stretched. The lowest, and up to three others that might be lower at this concentration, were then relaxed in this cell. A form with less symmetry is taken only if it's lower by about 0.03 eV. In r²SCAN, a dopant whose valence differs from the replaced atom's began with a moment, and unless one is given lost it, or was lower without it. A hybrid's own relaxation, which wasn't run, might trap a carrier that this leaves free.", "site": "N site, beside 4 B", "point_group": "3m", "keeps_the_site's_symmetry": false, "dopant's_move_ang": 0.08, "bonds_ang": ["B 1.557", "B 1.557", "B 1.557", "B 1.717"], "moment_bohr_magnetons": 1.0, "the_replaced_atom's_bonds_ang": ["B 1.563", "B 1.563", "B 1.563", "B 1.563"], "atoms_near_the_dopant_ang": ["C 0.000 0.000 0.000", "B -0.856 0.856 0.979", "B -0.856 -0.979 -0.856", "B 0.979 0.856 -0.856", "B 0.991 -0.991 0.991", "N -1.771 -0.043 -1.771", "N 0.043 1.771 -1.771", "N -1.771 1.771 0.042", "N 1.867 1.773 0.044", "N -1.773 -1.867 0.044", "N 0.044 1.773 1.867", "N -1.773 -0.044 1.867", "N 0.044 -1.867 -1.773", "N 1.867 -0.044 -1.773", "N 1.847 -0.041 1.847", "N 0.041 -1.847 1.847", "N 1.847 -1.847 0.041", "B -2.659 0.855 -0.856", "B -0.855 2.659 -0.856", "B -0.855 0.856 -2.659", "B 0.949 2.660 0.949", "B -2.660 -0.949 0.949", "B 0.949 -0.949 -2.660", "B 0.942 0.863 2.756", "B -0.863 -0.942 2.756", "B 0.942 -2.756 -0.863", "B 2.756 -0.942 -0.863", "B 2.756 0.863 0.942", "B -0.863 -2.757 0.942", "N 0.046 3.563 0.046", "N -3.563 -0.046 0.046", "N 0.046 -0.046 -3.563", "N 0.045 -0.045 3.656", "N 3.656 -0.045 0.045", "N 0.045 -3.656 0.045", "B -2.663 2.662 0.952", "B -2.663 -0.952 -2.663", "B 0.952 2.663 -2.663", "B -0.854 2.665 2.758", "B -2.665 0.854 2.758", "B -0.854 -2.758 -2.665", "B 2.758 0.854 -2.665", "B 2.758 2.665 -0.854", "B -2.665 -2.758 -0.854", "B 2.760 -2.760 0.953", "B 2.760 -0.953 2.760", "B 0.953 -2.760 2.760"], "other_forms": [{"energy_over_it_eV": 0.06, "site": "N site, beside 4 B", "point_group": "-43m", "keeps_the_site's_symmetry": true, "dopant's_move_ang": 0.0, "bonds_ang": ["B 1.568", "B 1.568", "B 1.568", "B 1.568"]}], "notes": ["Another site or form lies close, and the other methods might prefer it."]}, "lattice_strain": {"method": "r²SCAN in VASP 6.6.1 (our patched build): the doped cell's stress, less the undoped cell's and corrected for the plane waves' cutoff and the forces left on its atoms, over the host's stiffness. This is the strain that would free the cell, to first order, averaged over the dopant's orientations. It includes the free carriers' own effect. The bands below are at the undoped lattice, and the gap's further change is the undoped host's under this strain, in r²SCAN.", "known_error": "Against measured lattices, for 17 dopants in Si, Ge, diamond, GaAs, GaSb and two oxides, the median error in the strain over the dopants' density was 0.25 Å³, or 9%, with every sign right, which passed our check. In those oxides, Nb's in SrTiO₃ was 1% too large, and Sn's in In₂O₃ 37% too small. It has no layered host.", "mean_linear_strain_percent": 0.095, "linear_strain_over_the_dopants'_density_ang3": 0.71, "gap's_further_change_eV": -0.004}, "bands": {"method": "Each method is a self-consistent run in VASP 6.6.1 (our patched build) on the structure above, with a Gaussian smearing of 0.08 eV and no spin–orbit coupling. Our own script unfolds its orbitals by projecting them on the host's Bloch states. A doped cell's band edge is where most of the weight of the host's edge state has gone, so the dopant's own states may lie in the gap beyond it. Where the dopant splits degenerate states, an edge or valley is the mean of those that fold onto one k-point of the cell. Changes are from the same cell with no dopant, and an edge's own shift is against the mean potential at the cores of the host's atoms beyond the dopant's neighbours. A share on an atom is that of the weight within all the atoms' spheres. Carriers count as free where over half of their orbital (or 35%, if that gives a whole number of them) lies on the host's few states nearest the edge, or nearly all on its nearest dozen, and the edge itself holds some. Two filled orbitals that share one such state evenly count as one. The plane waves reach 430 eV, with the PAW files B_GW, C_GW and N_GW. The array folds host states near the valence edge onto each other, and the dopant's self-consistent potential mixes them. The scattering potential is the root-mean-square matrix element between those that first become nearly level, about 0.30 eV from the edge and 0.75 Å⁻¹ apart, times the cell's volume. Where a second band is nearly level at the same wavevector, the mean includes the element with it too, which may be zero by symmetry. In the Born approximation the rate of scattering between them goes as its square. It isn't a mobility, and says nothing of scattering between other states. It's left out where the dopant mixes them strongly with further levels. Levels are from the doped cell's valence edge, and their ranges are over the k-points that were run. The dopant's own are the states with over a quarter of their weight on it, within the energies that were looked at.", "known_error": "Which of a dopant's carriers are bound, and its own levels, weren't checked against measurements, and one dopant in a cell can't be a mixture of charge states. Mo on 6.25% of In₂O₃'s In sites has no free electrons here in HSE06, though measured Mo-doped films have 2 to 5×10²⁰ cm⁻³. In our tests on F in ZnO and Al in Si, a cutoff of 620 eV with finer grids moved the meta-GGAs' change of gap, Fermi level and mass by at most 1%. For Al in 54 atoms of Si, a finer k-mesh moved HSE06's by 3%, 1% and under 1%. The array's shape matters. For 147 dopants in two shapes of cell, scaled to one concentration, r²SCAN's change of gap differed by a median of 0.012 eV (28% of it), and for one in ten by over 0.04 eV, or more than its own size.", "HSE06, a screened hybrid": {"k_mesh": "2×2×2, through Γ", "spin": "It was started with a moment, and the array's moments are all parallel. An edge's level is the two spins' mean.", "outcome": "It gives no free carriers.", "moment_bohr_magnetons": {"cell": 1.0, "in_the_dopant's_sphere": 0.25, "in_its_neighbours'": 0.12}, "undoped_gap_eV": 5.786, "gap_change_eV": -0.042, "conduction_edge": {"shift_eV": 0.036, "weight_kept_percent": 100, "on_the_dopant_percent": 0.5, "minority_spin_over_majority_eV": 0.008}, "valence_edge": {"shift_eV": 0.078, "weight_kept_percent": 85, "on_the_dopant_percent": 5.2, "split_in_the_minority_spin_between": [{"shift_eV": -0.21, "weight_percent": 25}, {"shift_eV": 0.128, "weight_percent": 60}, {"shift_eV": 1.575, "weight_percent": 8}], "minority_spin_over_majority_eV": -0.096}, "gap_between_the_cell's_filled_and_empty_bands_at_the_k_points_run_eV": 0.858, "scattering_potential_for_holes_eV_ang3": 17.0, "impurity_bands_in_the_gap": [{"spin": "minority", "range_at_its_few_k_points_eV": [0.98, 1.5], "on_the_dopant_percent": 28, "on_its_neighbours_percent": 22, "can_hold_electrons": 1}], "dopant's_own_levels": [{"shell": "p", "spin": "minority", "range_at_its_few_k_points_eV": [0.98, 1.5], "on_the_dopant_percent": 28}], "energies_looked_at_eV": [-1.0, 9.2], "notes": ["The cell's own gap is narrower than that between these edges, since other states lie between them.", "Its k-mesh is too coarse to give a wide band's mean level or filling, and may part one such band into several entries."]}, "r²SCAN, a meta-GGA": {"k_mesh": "3×3×3, through Γ", "spin": "It was started with a moment, and the array's moments are all parallel. An edge's level is the two spins' mean.", "outcome": "It gives no free carriers.", "moment_bohr_magnetons": {"cell": 1.0, "in_the_dopant's_sphere": 0.23, "in_its_neighbours'": 0.1}, "undoped_gap_eV": 4.991, "gap_change_eV": -0.052, "conduction_edge": {"shift_eV": 0.041, "weight_kept_percent": 100, "on_the_dopant_percent": 0.5, "minority_spin_over_majority_eV": 0.009}, "valence_edge": {"shift_eV": 0.093, "weight_kept_percent": 80, "on_the_dopant_percent": 6.3, "split_in_the_minority_spin_between": [{"shift_eV": -0.631, "weight_percent": 7}, {"shift_eV": -0.252, "weight_percent": 21}, {"shift_eV": 0.144, "weight_percent": 59}, {"shift_eV": 0.909, "weight_percent": 12}], "minority_spin_over_majority_eV": -0.106}, "gap_between_the_cell's_filled_and_empty_bands_at_the_k_points_run_eV": 0.173, "impurity_bands_in_the_gap": [{"spin": "minority", "mean_eV": 0.58, "range_eV": [0.3, 0.82], "filled_percent": 0, "on_the_dopant_percent": 25, "on_its_neighbours_percent": 20, "can_hold_electrons": 1}], "energies_looked_at_eV": [-1.0, 8.4], "notes": ["The cell's own gap is narrower than that between these edges, since other states lie between them."]}, "TASK, a meta-GGA made for band gaps": {"k_mesh": "3×3×3, through Γ", "spin": "It was started with a moment, and the array's moments are all parallel. An edge's level is the two spins' mean.", "outcome": "It gives no free carriers.", "moment_bohr_magnetons": {"cell": 1.0, "in_the_dopant's_sphere": 0.25, "in_its_neighbours'": 0.09}, "undoped_gap_eV": 5.445, "gap_change_eV": -0.07, "conduction_edge": {"shift_eV": 0.041, "weight_kept_percent": 100, "on_the_dopant_percent": 0.5, "minority_spin_over_majority_eV": 0.009}, "valence_edge": {"shift_eV": 0.111, "weight_kept_percent": 77, "on_the_dopant_percent": 7.0, "split_in_the_minority_spin_between": [{"shift_eV": -0.599, "weight_percent": 10}, {"shift_eV": -0.265, "weight_percent": 21}, {"shift_eV": 0.187, "weight_percent": 56}, {"shift_eV": 0.922, "weight_percent": 12}], "minority_spin_over_majority_eV": -0.092}, "gap_between_the_cell's_filled_and_empty_bands_at_the_k_points_run_eV": 0.111, "impurity_bands_in_the_gap": [{"spin": "minority", "mean_eV": 0.56, "range_eV": [0.25, 0.81], "filled_percent": 0, "on_the_dopant_percent": 25, "on_its_neighbours_percent": 18, "can_hold_electrons": 1}], "energies_looked_at_eV": [-1.0, 8.9], "notes": ["The cell's own gap is narrower than that between these edges, since other states lie between them."]}, "LAK, a meta-GGA made for gaps and bonding": {"k_mesh": "3×3×3, through Γ", "spin": "It was started with a moment, and the array's moments are all parallel. An edge's level is the two spins' mean.", "outcome": "It gives no free carriers.", "moment_bohr_magnetons": {"cell": 1.0, "in_the_dopant's_sphere": 0.24, "in_its_neighbours'": 0.1}, "undoped_gap_eV": 5.527, "gap_change_eV": -0.058, "conduction_edge": {"shift_eV": 0.039, "weight_kept_percent": 100, "on_the_dopant_percent": 0.5, "minority_spin_over_majority_eV": 0.006}, "valence_edge": {"shift_eV": 0.097, "weight_kept_percent": 79, "on_the_dopant_percent": 6.4, "split_in_the_minority_spin_between": [{"shift_eV": -0.635, "weight_percent": 8}, {"shift_eV": -0.259, "weight_percent": 21}, {"shift_eV": 0.153, "weight_percent": 58}, {"shift_eV": 0.914, "weight_percent": 12}], "minority_spin_over_majority_eV": -0.104}, "gap_between_the_cell's_filled_and_empty_bands_at_the_k_points_run_eV": 0.158, "impurity_bands_in_the_gap": [{"spin": "minority", "mean_eV": 0.58, "range_eV": [0.3, 0.82], "filled_percent": 0, "on_the_dopant_percent": 25, "on_its_neighbours_percent": 20, "can_hold_electrons": 1}], "energies_looked_at_eV": [-1.0, 9.0], "notes": ["The cell's own gap is narrower than that between these edges, since other states lie between them."]}, "agreement": "The methods agree on the number of free carriers. At the undoped lattice the gap narrows in HSE06, r²SCAN, TASK and LAK."}, "run_times": ["PBEsol relaxation of a doped cell in VASP, 6 runs (64 atoms): 79 to 193 s each on 8 vCPUs (AMD EPYC, Intel Xeon).", "r²SCAN relaxation of a doped cell in VASP (64 atoms): 198 s on 8 vCPUs (AMD EPYC).", "r²SCAN relaxation of a doped cell in VASP, 2 runs (64 to 128 atoms): 1,117 to 1,877 s each on 32 vCPUs (AMD EPYC, Intel Xeon).", "r²SCAN relaxation of a doped cell in VASP, 2 runs (64 to 128 atoms): 103 to 606 s each on 16 vCPUs (AMD EPYC).", "r²SCAN bands of the doped cell in VASP (128 atoms): 891 s on 32 vCPUs (AMD EPYC).", "r²SCAN bands of the undoped cell in VASP (128 atoms): 420 s on 32 vCPUs (AMD EPYC).", "TASK bands of the doped cell in VASP (128 atoms): 600 s on 32 vCPUs (AMD EPYC).", "TASK bands of the undoped cell in VASP (128 atoms): 553 s on 32 vCPUs (Intel Xeon).", "LAK bands of the doped cell in VASP (128 atoms): 1,014 s on 32 vCPUs (AMD EPYC).", "LAK bands of the undoped cell in VASP (128 atoms): 364 s on 32 vCPUs (AMD EPYC).", "HSE06 bands of the doped cell in VASP (128 atoms): 11,414 s on 32 vCPUs (Intel Xeon).", "HSE06 bands of the undoped cell in VASP (128 atoms): 4,329 s on 32 vCPUs (AMD EPYC).", "r²SCAN stress of the doped cell in VASP (128 atoms): 1,167 s on 16 vCPUs (Intel Xeon).", "r²SCAN stress of the undoped cell in VASP (128 atoms): 517 s on 16 vCPUs (AMD EPYC)."]}